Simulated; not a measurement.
{"formula": "CsZn2TlSb2", "space_group": "P-3m1", "property": "effective masses", "method": {"name": "r²SCAN+rVV10 without spin–orbit coupling or phonons, as the bare bands' conductivity masses, averaged over each edge's carriers at 300 K", "program": "The DFT code and BoltzTraP2 26.3.1", "known_error": "In our tests against HSE06 with spin–orbit coupling, r²SCAN's mean masses were 8% off for the electrons of 12 semiconductors and 13% off for the holes of nine, which were mostly too light."}, "notes": ["A carrier's mass is the harmonic mean over directions.", "The distance to the next band is the least at one k-point, among the states within 0.1 eV of the edge.", "Spin–orbit coupling on its heavy atoms can change the masses markedly.", "Coordinates of k are in the reciprocal axes of the conventional cell.", "The remaining notes are on the crystal's structure and ground state.", "Without spin–orbit coupling, a narrow gap in r²SCAN+rVV10 of a compound of Sb, Te, Hg or Tl can be too wide as well as too narrow.", "With spin–orbit coupling a gap in r²SCAN+rVV10 is usually too narrow, so it needn't be nearer the real one than the gap without."], "values": {"electron_mass_mₑ": 0.26, "electron_masses_by_direction_mₑ": {"in the ab plane": 0.24, "along c": 0.34}, "electron_density_of_states_mass_mₑ": 0.58, "effective_density_of_conduction_states_at_300_K_per_cm3": 1.1e+19, "conduction_bottom_at": "L", "distance_to_the_next_conduction_band_eV": 0.77, "hole_mass_mₑ": 0.39, "hole_masses_by_direction_mₑ": {"in the ab plane": 0.77, "along c": 0.2}, "hole_density_of_states_mass_mₑ": 0.7, "effective_density_of_valence_states_at_300_K_per_cm3": 1.5e+19, "valence_top_at": "near k = (0.03, 0.01, 0.5)", "distance_to_the_next_valence_band_eV": 0.07}, "structure": {"cell": {"a": 4.517, "c": 10.877}, "sites": [["Cs", "1a", 0, 0, 0], ["Zn", "2d", "1/3", "2/3", 0.285], ["Tl", "1b", 0, 0, 0.5], ["Sb", "2d", "1/3", "2/3", 0.7272]], "relaxed_in": "r²SCAN+rVV10", "starting_structure": "a calculated one from the Alexandria database"}, "ground_state": {"method": "r²SCAN+rVV10", "program": "dft", "energy_above_hull_meV_per_atom": 23, "magnetic_order": "none"}, "run_times": {"this_property": ["r²SCAN+rVV10 single point with band energies, 2 runs (6 atoms, 144 k-points): 6 s (bands at 1 k-point) and 10 s (bands at 31 k-points) on 4 vCPUs (Intel Xeon).", "r²SCAN+rVV10 single point with band energies, 5 runs (6 atoms, 144 k-points): from 7 s (bands at 196 k-points) to 9 s (bands at 320 k-points) on 16 vCPUs (Intel Xeon), summing to 38 s.", "BoltzTraP2, band interpolation and Boltzmann transport (6 atoms, 6 bands, 689 irreducible k-points): 19 s on 4 vCPUs (Intel Xeon).", "Together these used 12 vCPU-minutes."]}}